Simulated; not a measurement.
{"step": "SiFI* → SiF* + I*", "face": "NbSi₂(10-12)", "about": "Part of a network of reactions for the thermal atomic layer deposition of NbSi2 on itself. The slab was cut from the crystal at rev-vdW-DF2's lattice (a = 4.810, c = 6.607 Å), and is 7.6 Å thick, with its lowest 52% of atoms held and Si outermost. In rev-vdW-DF2 it had the lowest surface energy, by only 1 to 3%, of 24 endings of 6 low-index faces that aren't polar, each in its smallest cell, at chemical potentials midway between those of the film's equilibria with its two neighbouring solids. In rev-vdW-DF2's tests of this slab with Cl, CO and an adatom, a finer k-mesh than the energies' moved an energy of adsorption by up to 0.006 eV (0.5%), a wider cell (where the site was the same) by 0.01 eV (1.0%), and more held layers by 0.03 eV (2.5%), where the percentages are of those energies' mean size.", "method": "Plane-wave PAW DFT in our DFT code. rev-vdW-DF2 made the structures and vibrations, from starts that learned potentials proposed, and r²SCAN+rVV10, optB88-vdW and RPBE are single points on those structures. optB88-vdW is close kin to rev-vdW-DF2, so their agreement shows little, and RPBE has no dispersion, so it binds large fragments too weakly. A star marks what is adsorbed. Each fragment is alone in its cell on a clean face, where a film that grows is crowded and rough. Energies are electronic, with no zero-point energy unless they say so. The slab is Nb27Si60, with its lowest 45 atoms held, in a cell of 1.53 nm² by 22.5 Å, with a dipole correction. Its k-mesh is 2×2 shifted for structures and 3×3 shifted for energies, which are extrapolated from a Gaussian smearing of 0.2 eV. Each energy had a search for lower electronic states. rev-vdW-DF2's also tested for a magnet, and the other methods have spin only where it found one. Wavenumbers are with the slab held still, so by the reduced mass the stretch of a bond to one of its atoms is too low, by up to about half where that atom is much the lighter. Reactants and products are each at their lowest found, and apart, from runs that aren't among those timed here. Atoms count as bonded within 1.22 times the sum of their covalent radii plus 0.1 Å, and hollows of different stacking aren't told apart.", "search": "The learned potential PET-MAD began 18 scans and 40 guesses with the bonds half made, and refined the lowest, which it also tried at 24 other places. Another learned potential climbed from 32 copies of the lowest tops. DFT tried 2 of the lowest paths, and a lower one may exist. Moves between sites and conformers are taken to be faster than the step. One calculator jumped between all these structures, which is the likely cause of any warning on its trajectory's energy.", "known_errors": ["Against 15 barriers of small molecules on Ru, Rh, Ir and NiAl, derived from measurements (three are those of functionals that match molecular beams, one of them RPBE), the mean absolute error was 0.41 eV (46% of the mean size) in rev-vdW-DF2, 0.50 (55%) in r²SCAN+rVV10, 0.35 (39%) in optB88-vdW and 0.16 (18%) in RPBE. On average rev-vdW-DF2 put the 7 from the gas 0.56 eV (77%) too low, the 5 splittings on the surface 0.29 eV (31%) too low and the 3 recombinations 0.28 eV (22%) too high. In rev-vdW-DF2, 29 differences between them of over 0.2 eV (0.87 on average) were 58% off, and 86% had the right sign. So rev-vdW-DF2 missed our pass mark (0.2 eV and 25%, with differences under 50% off and 85% right in sign). RPBE met it. Trends between faces are barely tested. No measured case had a halogen, a precursor or a large ligand, or was on Mo or a silicide.", "A random 162 steps were searched again on PET-MAD alone, about three times as hard and from another seed. In rev-vdW-DF2 its top was over 0.1 eV lower (about 14% of a typical barrier) in 24, and that much higher in 11. Only 10 of the lower ones were converged saddles that lead to the products, and those were at most 0.5 eV lower.", "As a test of the program alone, VASP made r²SCAN+rVV10 single points on the same structures for 1099 steps of smaller fragments without spin. Its barriers differed from our DFT code's by a mean 0.004 eV (0.6% of their mean size), and by at most 0.03."], "outcome": "The top is a saddle that was converged on DFT's forces, with a negative curvature along its mode. DFT relaxations from its two sides gave the structures before and after it. Those could stop at 0.05 eV/Å, so either may be a shelf and no true minimum.", "top_above_the_reactants_eV": {"rev-vdW-DF2": 0.08, "r²SCAN+rVV10": 0.08, "optB88-vdW": 0.09, "RPBE": 0.09, "range": "0.01 eV, of values near zero (0.01 eV without RPBE)"}, "reaction_energy_eV": {"rev-vdW-DF2": -0.95, "r²SCAN+rVV10": -1.04, "optB88-vdW": -0.87, "RPBE": -0.96, "range": "0.17 eV, 18% of their mean size (0.17 eV without RPBE)", "signs": "agree"}, "rates": {"about": "By transition-state theory, at kT/h over the highest in free energy of the top and the two sides, with no tunnelling, diffusion or count of equivalent paths. Where two fragments meet, a constant is per site, and is to be multiplied by both coverages. The adsorbate's atoms vibrate harmonically on a rigid slab, with imaginary modes and those under 50 cm⁻¹ raised to that, which understates the entropy of what is loosely bound.", "°C": [200, 300, 400], "forward": {"rev-vdW-DF2_zero_point_change_to_the_top_eV": -0.01, "rev-vdW-DF2_prefactor_over_the_top_at_300_°C_per_s": "2.7e+12", "log10_rate_constant_per_s": {"rev-vdW-DF2": [11.7, 11.8, 11.9], "r²SCAN+rVV10": [11.7, 11.8, 11.9], "optB88-vdW": [11.6, 11.7, 11.8], "RPBE": [11.5, 11.7, 11.8], "range": [0.2, 0.1, 0.1], "range_without_RPBE": [0.1, 0.1, 0.1]}}, "backward": {"rev-vdW-DF2_zero_point_change_to_the_top_eV": -0.01, "rev-vdW-DF2_prefactor_over_the_top_at_300_°C_per_s": "6.1e+12", "log10_rate_constant_per_s": {"rev-vdW-DF2": [1.9, 3.8, 5.2], "r²SCAN+rVV10": [0.9, 3.0, 4.5], "optB88-vdW": [2.7, 4.5, 5.7], "RPBE": [1.7, 3.7, 5.0], "range": [1.8, 1.5, 1.2], "range_without_RPBE": [1.8, 1.5, 1.2]}}}, "in_rev-vdW-DF2": {"apart": {"SiFI*": "Si to 1 Nb and 1 Si; I to 1 Nb", "SiF*": "Si to 2 Nb and 3 Si", "I*": "I to 1 Nb and 1 Si"}, "along_the_path": {"before": {"eV_against_the_top_on_the_structures_mesh": -0.03, "parting_Si2–I3_Å": 2.62, "bonded": "Si to 1 Nb and 2 Si; I to 1 Nb"}, "top": {"eV_against_the_top_on_the_structures_mesh": 0.0, "parting_Si2–I3_Å": 2.85, "bonded": "Si to 2 Si; I to 1 Nb"}, "after": {"eV_against_the_top_on_the_structures_mesh": -0.72, "parting_Si2–I3_Å": 4.32, "bonded": "Si to 2 Nb and 3 Si; I to 2 Nb and 1 Si"}}, "at_the_top": {"bonds_to_the_slab_Å": {"Si2–Si(s)": [2.32, 2.35], "I3–Nb(s)": [3.03]}, "own_bonds_Å": {"F1–Si2": 1.61, "Si2–I3": 2.85}, "bader_charge_e": -0.45, "bader_charges_e": {"F1": -0.86, "Si2": 0.8, "I3": -0.39}, "work_function_eV": {"clean": 4.98, "with_it": 5.07}, "d_band_centre_of_the_bonded_atoms_when_clean_eV": 0.61, "largest_move_of_a_slab_atom_Å": 0.17, "wavenumbers_cm-1": "89i 33 42 96 99 133 203 331 827", "structure_Å": "F1 0.00 0.00 2.67; Si2 -0.56 -0.38 1.21; I3 -3.19 -1.26 1.82; Si(s) -1.63 0.85 -0.45; Si(s) -0.23 -2.32 -0.06; Nb(s) -2.60 -1.72 -1.11"}}, "run_times": ["a search for a fragment's poses with the learned potential PET-MAD (90 atoms): 616 s on 16 vCPUs (Intel Xeon).", "a search for a step's saddles with the learned potential PET-MAD (90 atoms): 455 s on 16 vCPUs (AMD EPYC).", "rev-vdW-DF2 search for a saddle and its ends in our DFT code, with the learned potential PET-MAD choosing the steps (90 atoms): 606 s on 16 vCPUs (Intel Xeon).", "rev-vdW-DF2 relaxation of a slab in our DFT code (87 atoms): 33 s on 16 vCPUs (AMD EPYC).", "rev-vdW-DF2 single point on a slab in our DFT code, with a search for lower electronic states, 3 runs (87 to 90 atoms): 16 to 177 s each on 16 vCPUs (AMD EPYC).", "r²SCAN+rVV10 single point on a slab in our DFT code, with a search for lower electronic states, 2 runs (87 to 90 atoms): 118 to 126 s each on 16 vCPUs (AMD EPYC).", "optB88-vdW single point on a slab in our DFT code, with a search for lower electronic states, 2 runs (87 to 90 atoms): 34 to 36 s each on 16 vCPUs (AMD EPYC).", "RPBE single point on a slab in our DFT code, with a search for lower electronic states, 2 runs (87 to 90 atoms): 31 to 38 s each on 16 vCPUs (AMD EPYC).", "searches for saddles and their ends with a learned potential, and not DFT (90 atoms): 19 s on one shared H100.", "rev-vdW-DF2 force constants of an adsorbate by finite differences in our DFT code (90 atoms): 198 s on 16 vCPUs (AMD EPYC)."]}